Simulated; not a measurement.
{"formula": "PdSiSe", "space_group": "Pca2_1", "property": "Bader charges", "method": {"name": "r²SCAN, with Bader's analysis of the density", "program": "our DFT code", "known_error": "In our tests on over 100 crystals, our DFT code's and VASP's mean charges of an element differed by 0.01 e in the median, and by about 0.3 e at most, in perchlorates, where our DFT code's match a calculation with all the electrons."}, "notes": ["A Bader charge is not an oxidation state: in a salt it's usually smaller, and in an alloy it also counts how the atoms share the space.", "Our own script averages the atoms' charges, and gives any maximum of the density on a bond between two like atoms of a non-metal or metalloid to those atoms."], "caution": "The crystal's structure or ground state is in some doubt; see the notes after the results.", "values": {"mean_charges_e": {"Pd": -0.5, "Si": 1.16, "Se": -0.66}, "mean_basin_volumes_Å3": {"Pd": 18.7, "Si": 12.7, "Se": 22.2}}, "structure": {"cell": {"a": 5.959, "b": 6.101, "c": 5.897}, "sites": [["Pd", "4a", 0.0182, 0.2305, 0], ["Si", "4a", 0.109, 0.1248, 0.3851], ["Se", "4a", 0.1157, 0.6405, 0.1052]], "relaxed_in": "r²SCAN", "starting_structure": "a calculated one from the Alexandria database"}, "ground_state": {"method": "r²SCAN", "program": "our DFT code", "energy_above_hull_meV_per_atom": 137, "magnetic_order": "none"}, "notes_on_the_results": {"notes": ["The remaining notes are on the crystal's structure and ground state.", "In r²SCAN, a gap as narrow as this crystal's is often half the real one, or less."]}, "run_times": {"this_property": ["Our DFT code, r²SCAN single point with Bader charges (12 atoms, 200 k-points): 39 s on 4 vCPUs (AMD EPYC)."]}}